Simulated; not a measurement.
{"formula": "CaGeI4", "space_group": "C2/m", "property": "relaxed structure and formation energy", "method": {"name": "r²SCAN+rVV10", "program": "our DFT code", "known_error": "On layered crystals in our tests, it missed measured formation enthalpies by 0.08 eV per atom and volumes by 1.9% on average. Its competing phases and elements may have used any of our builds. Put on one zero, their energies agreed within 0.13 meV per atom in nine of ten, but about one magnetic run in fifty ended in another state."}, "notes": ["A learned potential took the relaxation's first steps, and DFT finished it. No distortion of lower symmetry was looked for, except any that an order of spins or orbitals brings, so the crystal may be unstable against one.", "The values with spin–orbit coupling rest on a further run, with no atom moved. All the others leave it out. In our tests on six compounds, our DFT code and VASP differed by 0.01 eV per atom on average in the coupling's effect on the formation energy.", "The hull is built from a list of measured and predicted phases of these elements, in the same method. Most of those were relaxed by a learned potential and then loosely by DFT, which in a few left the potential's cell as it was.", "A label such as I1 counts that element's sites, in the structure's order.", "The formation energy is relative to fcc Ca, diamond Ge and solid I₂.", "Our list of phases has no other structure of this formula, so none was compared.", "The gap of a halide in r²SCAN+rVV10 is typically 25 to 35% too narrow, by our tests.", "With spin–orbit coupling a gap in r²SCAN+rVV10 is usually too narrow, so it needn't be nearer the real one than the gap without."], "values": {"formation_energy_eV_per_atom": -1.071, "energy_above_hull_meV_per_atom": 7, "cohesive_energy_eV_per_atom": 3.09, "band_gap_eV": 2.59, "gap_is_direct": false, "least_direct_gap_eV": 2.69, "density_g_per_cm3": 4.53, "volume_Å3_per_atom": 37.91, "magnetic_order": "none", "formation_energy_with_spin_orbit_eV_per_atom": -1.055, "band_gap_with_spin_orbit_eV": 2.47, "least_direct_gap_with_spin_orbit_eV": 2.56, "dimensions_of_bonding": 2, "is_polar": false, "nearest_neighbours_Å": {"Ge–I": 3.01, "Ca–I": 3.1}, "neighbours": {"Ca": "6 I (4 at 3.10 and 2 at 3.12 Å) [CaI₆ octahedron]", "Ge": "6 I (2 at 3.01 and 4 at 3.03 Å) [GeI₆ octahedron]", "I1": "2 Ge at 3.03 Å and 1 Ca at 3.12 Å", "I2": "1 Ge at 3.01 Å and 2 Ca at 3.10 Å"}, "lowest_mixture_of_other_formulas": [{"formula": "CaI2", "space_group": "P-3m1", "share_of_atoms": 0.5, "formation_energy_eV_per_atom": -1.849, "structure_is_from": "the Materials Project"}, {"formula": "GeI2", "space_group": "R-3m", "share_of_atoms": 0.5, "formation_energy_eV_per_atom": -0.307, "structure_is_from": "the Materials Project"}], "energy_above_that_mixture_meV_per_atom": 7}, "structure": {"cell": {"a": 15.757, "b": 4.338, "c": 7.576, "beta": 118.54}, "sites": [["Ca", "2a", 0, 0, 0], ["Ge", "2d", 0, 0.5, 0.5], ["I", "4i", 0.1258, 0, 0.7831], ["I", "4i", 0.3728, 0, 0.6962]], "relaxed_in": "r²SCAN+rVV10", "before_relaxation": {"source": "a calculated one, made by putting other elements into a structure from the Materials Project or the Crystallography Open Database and relaxing it with the learned potential PET-OMat", "space_group": "C2/m", "cell": {"a": 16.51, "b": 4.434, "c": 7.72, "beta": 117.68}, "sites": [["Ca", "2a", 0, 0, 0], ["Ge", "2d", 0, 0.5, 0.5], ["I", "4i", 0.1176, 0, 0.7746], ["I", "4i", 0.3803, 0, 0.7046]]}}, "notes_on_the_results": {"notes": ["Through its 6 I, Ca shares edges with 2 Ca and 4 Ge. Through its 6 I, Ge shares edges with 4 Ca and 2 Ge.", "The strongest bonds, judged by their lengths, form layers, and the shortest contact between those is I–I at 4.19 Å.", "No moments survive from a start with parallel spins.", "The band gap is indirect, from a point near k = (0.02, 0.28, 0) to the zone-boundary point k = (1, 0, 0). The least direct gap lies at the zone-boundary point k = (0, 0, 0.5). Here k is in the reciprocal axes of the conventional cell."]}, "run_times": {"relaxation_and_ground_state": ["Our DFT code, r²SCAN+rVV10 single point, 2 runs (6 atoms): 3 s (24 k-points) and 7 s (48 k-points, spin-polarised) on 4 vCPUs.", "Our DFT code, r²SCAN+rVV10 relaxation (6 atoms, 48 k-points, 6 steps): 4 s on one H100 GPU.", "Our DFT code, r²SCAN+rVV10 relaxation (6 atoms, 200 k-points, 3 steps): 9 s on 16 vCPUs (AMD EPYC).", "Our DFT code, r²SCAN+rVV10 single point with band energies, 3 runs (6 atoms, 48 k-points): from 6 s (bands at 15 k-points) to 10 s (bands at 60 k-points) on 4 vCPUs, summing to 26 s.", "Our DFT code, r²SCAN+rVV10+SOC single point with band energies, 2 runs (6 atoms, 24 k-points): 5 s (bands at 12 k-points) and 6 s (with a search for the band edges over many further k-points) on 16 vCPUs (AMD EPYC).", "Together these used 7.7 vCPU-minutes and 4 s of an H100."]}}